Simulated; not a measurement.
{"formula": "Ce3Pu2O9", "space_group": "I-4m2", "property": "band gap", "method": {"name": "HSE06, without phonons or spin–orbit coupling", "program": "dft", "known_error": "We have no test on such magnets, and in our tests on four magnetic dioxides of actinides HSE06 missed the measured gap by 0.3 eV on average."}, "notes": ["HSE06 with spin–orbit coupling isn't set up here for magnets.", "Spin–orbit coupling, which is left out, splits a partly filled f shell, and may change this gap markedly.", "Coordinates of k are in the reciprocal axes of the conventional cell.", "The remaining notes are on the crystal's structure and ground state.", "r²SCAN leaves the 4f electron of trivalent Ce at the Fermi level, which can make an insulator a metal. A partly filled 4f shell has several states in r²SCAN, and a calculation can end in one that is up to 0.1 eV per atom above the lowest.", "A partly filled 5f shell has several states in r²SCAN, and a calculation can end in one that is up to 0.1 eV per atom above the lowest, with another gap and another ranking of the magnetic orders.", "r²SCAN can give a metal moments that are too large, or that the real one lacks, and can choose the wrong order."], "caution": "The crystal's structure or ground state is in some doubt; see the notes after the results.", "values": {"band_gap_eV": 0.19, "gap_type": "direct", "valence_top_at": "zone-boundary point k = (0.5, 0.5, 0.5)", "conduction_bottom_at": "zone-boundary point k = (0.5, 0.5, 0.5)", "least_direct_gap_eV": 0.19, "band_gap_with_spin_orbit_eV": null}, "structure": {"cell": {"a": 3.875, "c": 27.201}, "sites": [["Ce", "2a", 0, 0, 0], ["Ce", "4e", 0, 0, 0.4015], ["Pu", "4e", 0, 0, 0.1958], ["O", "2c", 0, 0.5, 0.25], ["O", "4f", 0, 0.5, 0.0478], ["O", "4f", 0, 0.5, 0.148], ["O", "4f", 0, 0.5, 0.5534], ["O", "4f", 0, 0.5, 0.6576]], "relaxed_in": "r²SCAN", "starting_structure": "a calculated one from the Alexandria database"}, "ground_state": {"method": "r²SCAN", "program": "dft", "energy_above_hull_meV_per_atom": 62, "band_gap_eV": 0.0, "band_gap_with_spin_orbit_eV": 0.0, "magnetic_order": "ferromagnetic"}, "notes_on_the_results": {"notes": ["Both edges belong to the majority spin.", "The conduction bands are as low at the zone-boundary point k = (0.5, 0.5, 0), to within 0.01 eV.", "The remaining notes are on the crystal's structure and ground state.", "Another structure of this formula, one built by analogy in space group Cm, lies 41 meV per atom below the crystal.", "The ground state's moments on plutonium are the spins alone, without the orbital moments that spin–orbit coupling brings. The real moments on plutonium, and their order, may be quite different, or they may vanish.", "r²SCAN puts the filled 5f levels of plutonium too high and the empty ones too low, which can close a gap, and then makes its magnetic order unreliable. Such salts are usually insulators, so the real crystal may well have a gap."]}, "run_times": {"this_property": ["HSE06 single point with band energies, 3 runs (14 atoms, 81 k-points, spin-polarised): from 5.3 min (bands at 3 k-points) to 9.7 min (bands at 10 k-points) on 16 vCPUs (AMD EPYC), summing to 23 min.", "PBEsol+U single point, 2 runs (14 atoms, 25 k-points, spin-polarised): 41 to 42 s each on 4 vCPUs (Intel Xeon).", "PBEsol+U search for the lowest filling of the orbitals (14 atoms, 25 k-points, spin-polarised, light settings): 2.4 min on 4 vCPUs (Intel Xeon).", "Together these used 6.3 vCPU-hours."]}}